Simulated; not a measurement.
{"formula": "Na3VO2(HIO6)·5H2O", "space_group": "P-1", "property": "orbital make-up of the electronic states", "method": {"name": "r²SCAN+rVV10, with Löwdin's projections of the states", "program": "our DFT code", "known_error": "In our tests on 61 crystals, our DFT code and VASP agreed within 0.05 eV on a centre and 1 point on a share nine times in ten, but another choice of orbitals often changes a share by 10 to 60% of itself, and typically moves a centre by 0.1 eV, or by 0.3 for an early metal's d and 0.7 for a metal's p."}, "notes": ["Our DFT code projects the states on free atoms' orbitals, made orthogonal by Löwdin's method, and our own script averages over energy, so counts and shares are approximate.", "A shell's centre is the mean energy of the middle 80% of its filled states, over all its element's atoms, and its marks are the means around their 10% and 90% points. Its count includes its share of the bonds, so a formally empty shell has one too.", "What a shell has below the lowest energy that is counted, as in the 2s bands of N, O and F, is left out, so its count can be short.", "Energies are from the valence-band top, and states are counted down to −12 eV. A shell may have gaps between its marks, so its centre is a mean and needn't be a level. Weight in a distant band can pull a mark far out, and the centre too.", "The shares of the highest filled and the lowest empty state are means over any states that are degenerate with them. Those within 0.3 eV can differ, since a flatter band nearby can outweigh that state.", "The rest of the states lies in shells that aren't named, such as most elements' outer s, or in no orbital, as between the atoms. Most metals' empty p shells aren't projected on, so their neighbours' counts and shares take in part of that weight.", "These states are calculated without spin–orbit coupling, which would split I 5p.", "The remaining notes are on the crystal's structure and ground state.", "In a chromate or an alkali metal's vanadate, the gap in r²SCAN+rVV10 can be too wide, as four were by 15 to 23% in our tests."], "values": {"filled_shells": {"V 3d": {"electrons_per_atom": 2.9, "centre_eV": -2.7, "lower_mark_eV": -4.6, "upper_mark_eV": -1.4}, "H 1s": {"electrons_per_atom": 0.4, "centre_eV": -6.26, "lower_mark_eV": -7.1, "upper_mark_eV": -3.6}, "I 5p": {"electrons_per_atom": 1.5, "centre_eV": -5.84, "lower_mark_eV": -7.1, "upper_mark_eV": -3.8}, "O 2p": {"electrons_per_atom": 5.0, "centre_eV": -2.43, "lower_mark_eV": -6.4, "upper_mark_eV": -0.5}}, "shares_within_0.3_eV_of_the_valence_band_top_percent": {"O 2p": 98, "the rest": 1}, "shares_within_0.3_eV_of_the_conduction_band_bottom_percent": {"V 3d": 56, "O 2p": 32, "H 1s": 1, "I 5p": 1, "the rest": 10}, "shares_of_the_highest_filled_state_percent": {"O 2p": 98, "the rest": 1}, "shares_of_the_lowest_empty_state_percent": {"V 3d": 40, "O 2p": 37, "H 1s": 2, "the rest": 20}}, "structure": {"cell": {"a": 6.049, "b": 8.719, "c": 11.277, "alpha": 70.55, "beta": 84.98, "gamma": 82.33}, "sites": [["Na", "2i", 0.0854, 0.2336, 0.423], ["Na", "2i", 0.093, 0.4724, 0.8522], ["Na", "2i", 0.1829, 0.0799, 0.1546], ["V", "2i", 0.4432, 0.8135, 0.4657], ["H", "2i", 0.0714, 0.8188, 0.065], ["H", "2i", 0.0886, 0.4319, 0.6133], ["H", "2i", 0.1598, 0.5775, 0.3621], ["H", "2i", 0.1691, 0.1299, 0.9006], ["H", "2i", 0.1971, 0.1453, 0.6993], ["H", "2i", 0.3164, 0.5997, 0.9871], ["H", "2i", 0.3532, 0.4163, 0.0754], ["H", "2i", 0.3978, 0.8483, 0.0059], ["H", "2i", 0.4084, 0.7541, 0.1493], ["H", "2i", 0.4122, 0.377, 0.6792], ["H", "2i", 0.4916, 0.5217, 0.7118], ["I", "2i", 0.3461, 0.8674, 0.72], ["O", "2i", 0.0397, 0.5273, 0.3427], ["O", "2i", 0.0833, 0.1917, 0.9498], ["O", "2i", 0.1036, 0.7553, 0.7567], ["O", "2i", 0.1656, 0.0427, 0.7679], ["O", "2i", 0.2402, 0.504, 0.0331], ["O", "2i", 0.2411, 0.7137, 0.4576], ["O", "2i", 0.2752, 0.9763, 0.5496], ["O", "2i", 0.3387, 0.8547, 0.0879], ["O", "2i", 0.3194, 0.2846, 0.5771], ["O", "2i", 0.4129, -0.0056, 0.3198], ["O", "2i", 0.467, 0.7721, 0.8742], ["O", "2i", 0.4448, 0.4114, 0.7497], ["O", "2i", 0.4738, 0.274, 0.3559]], "relaxed_in": "r²SCAN+rVV10", "starting_structure": "a calculated one from the Materials Project"}, "ground_state": {"method": "r²SCAN+rVV10", "program": "our DFT code", "energy_above_hull_meV_per_atom": 0, "magnetic_order": "none"}, "run_times": {"this_property": ["Our DFT code, r²SCAN+rVV10 single point with density of states (58 atoms, 45 k-points, 420-point k-mesh for the density of states): 3.0 min on 16 vCPUs (AMD EPYC)."]}}